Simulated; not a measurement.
{"formula": "MgHg2CdTe4", "space_group": "I-42m", "property": "band gap under pressure", "method": {"name": "r²SCAN+rVV10, from cells of slightly less and more volume with the shape and atoms relaxed, at 0 K", "program": "dft", "known_error": "In our tests of r²SCAN on nine mostly stiff crystals without moments, the gap's dE/d ln V was on average 1.0 eV from the measured one and its dE/dP 7 meV per GPa, though a soft crystal's error per GPa can be many times that."}, "notes": ["The remaining notes are on the crystal's structure and ground state.", "The ground state's two gaps alone don't show whether spin–orbit coupling has inverted the bands.", "Without spin–orbit coupling, a narrow gap in r²SCAN+rVV10 of a compound of Sb, Te, Hg or Tl can be too wide as well as too narrow.", "With spin–orbit coupling a gap in r²SCAN+rVV10 is usually too narrow, unless the bands are inverted, so it needn't be nearer the real one than the gap without."], "caution": "Some of these results are doubtful; see the notes after them.", "structure": {"cell": {"a": 6.514, "c": 12.956}, "sites": [["Mg", "2a", 0, 0, 0], ["Hg", "4d", 0, 0.5, 0.25], ["Cd", "2b", 0, 0, 0.5], ["Te", "8i", 0.2474, 0.2474, 0.123]], "relaxed_in": "r²SCAN+rVV10", "starting_structure": "a calculated one from the Alexandria database"}, "values": {"gap_slope_with_pressure_meV_per_GPa": 71.0, "gap_slope_with_log_volume_eV": -2.96, "least_direct_gap_slope_with_log_volume_eV": -2.96, "hydrostatic_bulk_modulus_GPa": 41.7}, "ground_state": {"method": "r²SCAN+rVV10", "program": "dft", "energy_above_hull_meV_per_atom": 11, "band_gap_eV": 0.72, "band_gap_with_spin_orbit_eV": 0.47, "magnetic_order": "none"}, "notes_on_the_results": {"notes": ["With 2% less and more volume (steps of 0.02 in ln V), and the shape and atoms relaxed, the pressure changes by +0.87 and −0.79 GPa, which is a bulk modulus of 41.7 GPa. Each 1% of volume changes a by 0.33% and c by 0.35%.", "The r²SCAN+rVV10 gap changes by +59 meV when squeezed and by −59 meV when stretched, so dE/d ln V is −2.96 eV and dE/dP is 71.0 meV per GPa.", "The gap stays direct, so the least direct gap has nearly the same slope.", "Spin–orbit coupling may invert the bands, and these values, which leave it out, could then be far off."]}, "run_times": {"this_property": ["r²SCAN+rVV10 relaxation in a fixed cell, 5 runs (8 atoms, 147 k-points): from 13 s (1 step) to 33 s (3 steps) on 16 vCPUs (AMD EPYC), summing to 1.9 min.", "r²SCAN+rVV10 single point with band energies, 3 runs (8 atoms, bands at 31 k-points): from 32 s (5×5×5 k-mesh) to 33 s (75 k-points) on 4 vCPUs (AMD EPYC), summing to 97 s.", "Together these used 38 vCPU-minutes."]}}